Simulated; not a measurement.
{"formula": "YMgZnGa", "space_group": "F-43m", "property": "relaxed structure and formation energy", "method": {"name": "r²SCAN", "program": "dft", "known_error": "On alloys and other crystals with few anions or none in our tests, it missed measured formation enthalpies by 0.05 eV per atom and volumes by 1.5% on average. Its competing phases and elements may have used any of our builds. Put on one zero, their energies agreed within 0.13 meV per atom in nine of ten, but about one magnetic run in fifty ended in another state."}, "notes": ["A learned potential took the relaxation's first steps, and DFT finished it. No distortion of lower symmetry was looked for, except any that an order of spins or orbitals brings, so the crystal may be unstable against one.", "The hull is built from a list of measured and predicted phases of these elements, in the same method. Most of those were relaxed by a learned potential and then loosely by DFT, which in a few left the potential's cell as it was.", "In our tests the cohesive energies of 22 transition metals missed by 0.4 eV per atom on average, and a compound carries its elements' errors in proportion.", "The states at the Fermi level are averaged over about 0.1 eV.", "Our list of phases has no other structure of this formula, so none was compared."], "values": {"formation_energy_eV_per_atom": -0.415, "energy_above_hull_meV_per_atom": 93, "cohesive_energy_eV_per_atom": 2.95, "band_gap_eV": 0.0, "states_at_fermi_level_per_eV_per_atom": 0.24, "unenhanced_sommerfeld_coefficient_mJ_per_K2_per_mol_of_atoms": 0.57, "density_g_per_cm3": 5.17, "volume_Å3_per_atom": 19.96, "magnetic_order": "none", "dimensions_of_bonding": 3, "is_polar": false, "nearest_neighbours_Å": {"Mg–Zn": 2.96, "Y–Ga": 2.96, "Y–Zn": 2.96}, "neighbours": {"Y": "4 Zn at 2.96 Å, 4 Ga at 2.96 Å and 6 Mg at 3.42 Å", "Mg": "4 Zn at 2.96 Å, 4 Ga at 2.96 Å and 6 Y at 3.42 Å", "Zn": "4 Mg at 2.96 Å and 4 Y at 2.96 Å", "Ga": "4 Y at 2.96 Å and 4 Mg at 2.96 Å"}, "shortest_distances_of_other_pairs_Å": {"Zn–Ga": 3.42}, "lowest_mixture_of_other_formulas": [{"formula": "YZnGa", "space_group": "P6_3mc", "share_of_atoms": 0.75, "formation_energy_eV_per_atom": -0.677, "structure_is_by_analogy": true}, {"formula": "Mg", "share_of_atoms": 0.25}], "energy_above_that_mixture_meV_per_atom": 93}, "structure": {"cell": {"a": 6.835}, "sites": [["Y", "4a", 0, 0, 0], ["Mg", "4b", 0.5, 0.5, 0.5], ["Zn", "4c", 0.25, 0.25, 0.25], ["Ga", "4d", 0.75, 0.75, 0.75]], "relaxed_in": "r²SCAN", "before_relaxation": {"source": "a calculated one from the Alexandria database", "space_group": "F-43m", "cell": {"a": 6.892}, "sites": [["Y", "4a", 0, 0, 0], ["Mg", "4b", 0.5, 0.5, 0.5], ["Zn", "4c", 0.25, 0.25, 0.25], ["Ga", "4d", 0.75, 0.75, 0.75]]}}, "notes_on_the_results": {"notes": ["The formation energy is relative to hcp Y (ferromagnetic in r²SCAN, unlike the real metal; the moments lower that metal by about 40 meV per Y atom), hcp Mg, hcp Zn and α-Ga.", "No lower state came from starting with parallel spins.", "Its electrons could fill whole bands, but these overlap the next by at least 0.70 eV."]}, "run_times": {"relaxation_and_ground_state": ["The learned potential PET-MAD, first guess at the structure, which DFT may not use (4 atoms): 13 s on 4 vCPUs (AMD EPYC).", "r²SCAN single point, 4 runs (4 atoms): from 5 s (432 k-points, light settings) to 7 s (432 k-points, spin-polarised, light settings) on 4 vCPUs (AMD EPYC), summing to 26 s.", "r²SCAN relaxation, 3 runs (4 atoms): from 5 s (6×6×6 k-mesh, 2 steps) to 18 s (14×14×14 k-mesh, 4 steps) on 4 vCPUs (AMD EPYC), summing to 32 s.", "r²SCAN single point with band energies, 4 runs (4 atoms, 8×8×8 k-mesh): from 6 s (bands at 37 k-points) to 14 s (bands at 301 k-points) on 4 vCPUs (AMD EPYC), summing to 36 s.", "Together these used 7.1 vCPU-minutes."]}}